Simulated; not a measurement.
{"material": "amorphous Hf₅₄Y₂₄Al₁₁Ti₁₁ oxide", "nominal_atomic_percent": {"Al": 3.89, "Hf": 19.12, "O": 64.6, "Ti": 3.89, "Y": 8.5}, "how_its_cells_were_made": "The learned potential PET-MAD-S 1.6 cooled 6 melts of about 99 atoms (starting temperature 4200 to 4500 K) at 92 to 99 K/ps, with its pressure corrected to DFT's, to 45% of their starting temperature, and then to 300 K in a few ps. VASP, in r²SCAN+rVV10 without spin, then relaxed each glass's atoms and volume at 0 K. Springs kept the hot anions from pairing. So fast a quench leaves more disorder than a real glass has, and the composition may really crystallise or unmix.", "cell": "Number 3 of 6. One cell's values scatter about the glass's.", "atoms_in_the_cell": {"Al": 3, "Hf": 19, "O": 64, "Ti": 4, "Y": 9}, "structure": {"method": "A learned potential's quench, last relaxed in r²SCAN+rVV10 by our DFT code.", "cubic_cell_side_angstrom": 10.805, "positions_angstrom": {"Al": [[3.6, 5.45, 5.27], [7.72, 4.79, 8.33], [5.96, 5.65, 10.69]], "Hf": [[7.9, 8.12, 8.76], [4.15, 7.76, 9.08], [9.11, 5.28, 5.76], [2.49, 1.49, 9.16], [6.13, 10.75, 9.84], [10.19, 0.05, 6.89], [4.79, 2.56, 0.57], [10.71, 6.15, 8.16], [10.28, 2.83, 9.17], [4.27, 8.28, 3.91], [1.03, 3.08, 6.1], [6.86, 8.43, 1.19], [1.47, 0.23, 4.22], [2.89, 3.32, 3.25], [4.37, 4.44, 8.24], [1.47, 6.82, 2.93], [8.62, 0.82, 3.65], [5.94, 2.37, 3.82], [9.58, 6.2, 0.36]], "O": [[0.47, 9.79, 5.42], [3.68, 3.18, 9.76], [7.7, 9.5, 10.36], [3.99, 5.87, 6.94], [9.61, 1.74, 10.65], [6.72, 4.15, 3.1], [0.1, 4.96, 9.83], [3.18, 9.66, 4.9], [2.61, 6.96, 4.72], [1.63, 6.97, 8.37], [2.12, 10.69, 2.39], [10.26, 4.13, 4.58], [6.15, 5.11, 8.9], [8.78, 9.11, 7.3], [7.39, 6.77, 10.42], [8.75, 7.58, 1.61], [10.77, 7.93, 3.47], [4.15, 5.87, 10.03], [10.47, 9.63, 0.77], [3.41, 8.83, 7.63], [7.04, 1.33, 2.46], [4.92, 6.22, 4.19], [2.82, 8.32, 10.4], [2.11, 4.44, 4.9], [6.08, 6.55, 1.67], [0.63, 6.78, 0.94], [8.58, 4.04, 9.64], [5.27, 8.9, 10.58], [3.58, 0.83, 7.49], [4.24, 0.7, 10.46], [1.26, 2.72, 10.38], [5.39, 3.02, 7.3], [0.87, 1.75, 7.88], [4.46, 3.66, 4.7], [2.8, 3.36, 7.25], [9.53, 2.26, 2.47], [7.91, 6.38, 4.52], [5.92, 8.68, 5.1], [5.39, 1.14, 5.41], [7.75, 2.33, 4.72], [10.42, 10.73, 3.11], [0.56, 9.66, 7.95], [1.18, 2.33, 2.86], [3.54, 4.02, 1.47], [4.37, 1.95, 2.52], [8.11, 9.56, 3.0], [2.57, 1.82, 5.01], [6.0, 8.26, 8.17], [6.57, 1.66, 10.61], [2.97, 7.87, 2.31], [6.33, 0.22, 7.96], [9.16, 1.53, 7.91], [10.52, 6.69, 6.17], [9.48, 4.65, 1.64], [1.36, 4.81, 2.42], [8.48, 10.8, 5.51], [0.01, 1.49, 5.37], [9.85, 7.46, 9.52], [10.59, 4.23, 7.27], [1.75, 0.06, 10.31], [5.33, 9.14, 2.38], [6.12, 4.05, 0.54], [8.48, 6.28, 7.71], [7.89, 4.03, 6.77]], "Ti": [[10.57, 3.71, 2.85], [4.02, 2.14, 6.31], [6.5, 5.83, 3.35], [9.85, 9.03, 2.33]], "Y": [[2.09, 4.88, 0.11], [8.08, 8.64, 5.22], [8.05, 2.88, 0.87], [1.66, 8.29, 6.4], [7.34, 1.84, 6.79], [0.84, 8.83, 9.88], [4.94, 9.93, 6.62], [3.51, 9.76, 1.03], [0.45, 0.93, 1.11]]}}, "density": {"method": "The volume that VASP's r²SCAN+rVV10 gave after the learned potential's quench.", "known_error": "It was 4% from the measured density (root mean square) in 45 oxide glasses and dense films.", "g_per_cm3": 7.22}, "thermal_conductivity": {"method": "Calculated by the harmonic theory of Allen and Feldman, in r²SCAN+rVV10 without spin, by our plane-wave PAW DFT code. That relaxed the cell's atoms again at its volume, to 0.003 eV/Å, and found its force constants by perturbation theory, at 500 eV and Γ. They were interpolated to 4×4×4 wavevectors, with the long-ranged forces of the Born charges. A mode's diffusivity sums its couplings to the others by the heat flux, and we gave that sum's delta function a Gaussian's standard deviation of 1.1 meV, which is four spacings of the lower half of the modes. The modes have Bose–Einstein statistics, and the structure is frozen at every temperature. Anharmonicity, the long free paths of sound waves, any electrons' heat and a film's interfaces are left out.", "known_error": "It usually reads low, and it failed its check on films. For about 55 bulk oxide glasses at room temperature, it gave a median 0.8 of the measured value, and 0.65 to 1.1 for eight in ten. About a quarter of those were measured as diffusivities, which we multiplied by our own heat capacities. For 19 oxide and nitride films the median was 0.8 too, but that range was 0.5 to 1.6, and it predicted the changes between one laboratory's films no better than assuming none. In–Zn and In–Ga–Zn oxides read 0.45 to 0.75, and no oxide of Hf or Zr could be checked. Other temperatures are nearly unchecked, and the cold values can be much lower still, as Si₃N₄'s was at 100 K.", "cautions": ["Some of these results are doubtful; see the notes after them."], "at_300_k_w_per_m_k": 0.833, "along_x_y_and_z_at_300_k_w_per_m_k": [0.782, 0.828, 0.887], "by_temperature_w_per_m_k": {"100 K": 0.412, "150 K": 0.567, "200 K": 0.685, "250 K": 0.771, "300 K": 0.833, "400 K": 0.91, "500 K": 0.953, "600 K": 0.979}, "notes_on_the_results": {"cautions": ["In this cell, some interpolated modes away from Γ are imaginary, and are left out.", "In this cell, halving or doubling the Gaussian changes the value at 100 K by 12%."]}}, "dielectric_response": {"method": "Perturbation theory in r²SCAN+rVV10 by our DFT code, on a shifted 2×2×2 mesh, with the ions' part from the harmonic modes at Γ. One soft mode can dominate that part in a cell.", "known_error": "These weren't themselves checked against measurements. In 356 oxide cells both constants were a median 2% above those of a method in VASP, whose static constant erred by about 25% against measured oxides. That one was 1.6 to 1.8 times too high for five of nine films with much La or Zr, and only 0.4 to 0.6 of the four highest measured constants, those of Nb₂O₅, SrTa₂O₆, LaLuO₃ and a bismuth borate.", "electronic_dielectric_constant": 4.13, "static_dielectric_constant": 17.1, "mean_born_charges_e": {"Al": 3.01, "Hf": 4.8, "O": -2.39, "Ti": 4.4, "Y": 3.91}}, "run_times": ["r²SCAN+rVV10 relaxation, perturbation theory with a field and Allen–Feldman sums in our DFT code (99 atoms): 699 s on 16 vCPUs (AMD EPYC)."]}